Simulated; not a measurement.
{"material": "A free film of tetragonal (P4₂/nmc) Hf0.5Zr0.5O2 with (001) faces, 6 layers of cations thick, at +1.5% biaxial strain, bare", "series": ["A free film of tetragonal (P4₂/nmc) Hf0.5Zr0.5O2 with (001) faces, 6 layers of cations thick, bare. What changes is the strain.", "A free film of a compound in the phase tetragonal (P4₂/nmc) with (001) faces, 6 layers of cations thick, at +1.5% biaxial strain, bare. What changes is the compound.", "A free film of Hf0.5Zr0.5O2 with faces that come from the fluorite cube's {100}, 6 layers of cations thick, at +1.5% biaxial strain, bare. What changes is the phase and its face."], "method": "Plane-wave PAW DFT in VASP 6.6.1, with static nuclei and a 600 eV cutoff, on a neutral periodic film of Zr6Hf6O24 with 14 Å of vacuum and a dipole correction. It was cut from the crystal's r²SCAN+rVV10 structure (indexed on a cell of 3.580, 3.580 and 5.181 Å at 90.0°, 90.0° and 90.0°), with a face of 5.139 × 5.139 Å at 90.0°. Hf and Zr fill alternate planes, which cross the film. Energies are on a 2×2 k-mesh that is shifted off Γ. Levels are on a 2×2 one with Γ, which can miss a band's edge, and so are HSE06's energies, as differences from r²SCAN+rVV10's. One-shot HSE06 is HSE06's energy and levels on r²SCAN+rVV10's orbitals, without self-consistency. There is no vibrational energy, substrate or electrode. The learned potential PET-MAD, with an electrostatic term of ours, relaxed 212 arrangements of a face on 1 cut between the layers of cations, with the inside held, and then 30 whole films. It also relaxed 11 starts made from the forms that like films take at another thickness or strain, in a smaller cell or in a like compound, or from its own with Hf and Zr exchanged. This film comes from such a start. With steps from PET-MAD, r²SCAN+rVV10 relaxed 5 structures, and this is the lowest that keeps the phase. The others ended +0.00, +0.14, -0.22 and -0.63 eV from it. No larger cell was searched, and no other phase unless this film or a like one fell into it. Every atom was free, with no symmetry. The other functionals' values are single points on that structure and on its crystal's. By our own marks, a film keeps its phase if at most a twentieth of its middle layers' bonds break, as few are new, and as vectors they lie within 0.3 Å of the crystal's on average, and keep 40% of the differences between their lengths. A bond that moves by over 1.2 Å counts as broken.", "known_errors": ["r²SCAN+rVV10's bare surface energies, as means over Wulff shapes, against 17 measured on oxides, nearly all by calorimetry on powders: 28% off on average (our mark is 25%), and 7 are too large in size; the changes between them are 79% off (mark 50%), and 37 of 49 go the right way. This missed our marks. The measurements disagree too: monoclinic ZrO2 has 3.45 J/m² by its heat of solution (Radha et al., 2009), and 1.93 by that of adsorbing water (Drazin and Castro, 2015).", "r²SCAN+rVV10's shifts of the outer atoms, against 18 from diffraction on TiO2, Al2O3, MgO and ZnO: 64% off on average (our mark is 40%), and 12 are too large in size; 16 of 18 have the right sign. This missed our marks.", "The crystals' ionisation energies in HSE06, one-shot or self-consistent, against 9 from photoemission on oxides and GaN: 7% off on average (our mark is 10%), and 3 are too large in size; the changes between them are 71% off (mark 50%), and 24 of 27 go the right way. This missed our marks.", "A search with twice the effort, from another seed, found a lower form, by over 0.02 J/m², in 0 of 40 bare films that keep their phase. The largest gain was 0.00 J/m², or 0% of their mean surface energy.", "The records give the forms so found, but a film with no such start may have missed as much.", "In PBEsol, Quantum ESPRESSO's energies for each area differ from VASP's by 1.1% on average, in 82 of our bare films.", "On average over the 306 of our bare Hf0.5Zr0.5O2 films that had both, one-shot HSE06 differs from self-consistent HSE06 by 0.2% in the energy for each area, +0.05 eV (+0.6%) in the ionisation energy and +0.13 eV (+2.4%) in the gap."], "doubts": ["Some of these results are doubtful; see the notes after them."], "thickness_at_the_crystal's_density_nm": 1.54, "r²SCAN+rVV10_phase": "Of the 48 bonds that its middle has as cut, it has broken 0, and it has made 0 new. As vectors they lie 0.11 Å from the crystal's, and have 123% of the differences between their lengths. The coordination there is 6.0. So it keeps its phase. It is only metastable, as another film that was found lies 0.63 eV a cell (52 meV per cation) lower in r²SCAN+rVV10, at the same lattice. Of the 48 bonds that that one's middle has as cut, it has broken 6, and it has made 0 new. As vectors they lie 0.56 Å from the crystal's, and have 157% of the differences between their lengths. The coordination there is 6.5. So it has left its phase, as it was cut. Of the compound's crystals that we calculated, each turned and strained to fit, the nearest to its middle is monoclinic (P2₁/c), with the atoms a root-mean-square 0.16 Å off, and the next is non-polar orthorhombic (Pbcn), at 0.33 Å. That is no close fit.", "energies": {"about": "The film's energy over that of its crystal under the same strain, for the area of its two faces, so it's their mean.", "surface_energy_J_per_m2": {"r²SCAN+rVV10": 1.659, "r²SCAN": 1.371, "PBEsol": 1.317, "LDA": 1.611, "one-shot HSE06": 1.179, "HSE06": 1.179, "spread_as_percent_of_the_main_value": 29}, "the_compound's_usual_phase": "monoclinic (P2₁/c)", "the_film's_energy_over_that_phase's_crystal_meV_per_cation": {"r²SCAN+rVV10": 578.3, "r²SCAN": 510.9, "PBEsol": 499.9, "LDA": 585.1, "one-shot HSE06": 481.0, "HSE06": 479.9}, "its_own_crystal's_part_of_that_meV_per_cation": {"r²SCAN+rVV10": 122.5, "r²SCAN": 134.3, "PBEsol": 138.0, "LDA": 142.4, "one-shot HSE06": 157.1, "HSE06": 156.0}}, "r²SCAN+rVV10_stress": {"about": "The film's stress beyond its crystal's, as the mean of its two faces. It's positive where a face would shrink, and x is along the cell's first axis.", "surface_stress_N_per_m": {"xx": -2.27, "yy": -2.25, "xy": -3.34}, "the_crystal's_own_GPa": {"xx": 8.76, "yy": 8.74, "xy": 0.03}}, "levels_eV": {"the_top's_vacuum_over_the_bottom's": {"r²SCAN+rVV10": 0.0, "r²SCAN": 0.0, "PBEsol": 0.0, "LDA": 0.0, "HSE06": 0.0}, "about_the_edges": "Against the vacuum beside each face. The film's own edges are its last filled and first empty levels, wherever in the film they lie. The crystal's edges are those of the bulk, placed by the mean potential at the middle layers' cations, so they leave out surface states and confinement.", "the_film's_own_edges": {"r²SCAN+rVV10": {"top": {"ionisation_energy": 7.5, "electron_affinity": 3.22}, "bottom": {"ionisation_energy": 7.5, "electron_affinity": 3.21}, "gap": 4.29}, "one-shot HSE06": {"top": {"ionisation_energy": 8.28, "electron_affinity": 2.73}, "bottom": {"ionisation_energy": 8.27, "electron_affinity": 2.72}, "gap": 5.55}, "HSE06": {"top": {"ionisation_energy": 8.23, "electron_affinity": 2.79}, "bottom": {"ionisation_energy": 8.22, "electron_affinity": 2.79}, "gap": 5.43}}, "the_crystal's_edges": {"r²SCAN+rVV10": {"top": {"ionisation_energy": 7.92, "electron_affinity": 3.42}, "bottom": {"ionisation_energy": 7.92, "electron_affinity": 3.42}, "gap": 4.5}, "one-shot HSE06": {"top": {"ionisation_energy": 8.65, "electron_affinity": 2.91}, "bottom": {"ionisation_energy": 8.65, "electron_affinity": 2.91}, "gap": 5.74}, "HSE06": {"top": {"ionisation_energy": 8.66, "electron_affinity": 3.02}, "bottom": {"ionisation_energy": 8.66, "electron_affinity": 3.02}, "gap": 5.64}}}, "r²SCAN+rVV10_structure": {"about": "Coordinations are Hoppe's effective ones, with their weighted bond lengths. An anion's charge is Bader's, with its hydrogens'. A face's anions are those down to 1.2 Å under its outer layer of cations.", "space_group_within_0.05_A": "P1", "its_cut_leaves_two_like_faces": true, "the_crystal": {"coordination": 6.7, "bond_A": 2.165, "bader_charge_e": 2.68, "anions": ["8 O on 4 cations at 2.24 Å, -1.34 e"]}, "layers_of_cations_from_the_top": {"coordination": [4.8, 5.8, 6.0, 6.0, 5.8, 4.8], "bond_A": [2.043, 2.106, 2.132, 2.132, 2.105, 2.043], "bader_charge_e": [2.59, 2.66, 2.67, 2.67, 2.66, 2.59]}, "spacings_between_them_A": [2.732, 2.58, 2.605, 2.581, 2.732], "their_changes_from_the_crystal's_percent": [6.1, 0.2, 1.2, 0.2, 6.1], "each_face's_anions_and_any_foreign_ones_inside": {"top": ["2 O on 2 cations at 2.02 Å, -1.27 e", "2 O on 3 cations at 2.09 Å, -1.32 e"], "bottom": ["2 O on 2 cations at 2.02 Å, -1.27 e", "2 O on 3 cations at 2.09 Å, -1.32 e"]}, "cell_A": [[5.139, 0.0, 0.0], [0.0, 5.139, 0.0], [0.0, 0.0, 29.0]], "fractional_positions": {"O": "0.3219 0.6807 0.7588; 0.8274 0.1769 0.7585; 0.2990 0.2048 0.6988; 0.7955 0.7085 0.6975; 0.2501 0.7501 0.6657; 0.7552 0.2527 0.6655; 0.2133 0.2900 0.6014; 0.7140 0.7915 0.6012; 0.2046 0.7932 0.5786; 0.7126 0.2977 0.5781; 0.6843 0.8233 0.5118; 0.1855 0.3115 0.5110; 0.1843 0.8117 0.4890; 0.6845 0.3233 0.4883; 0.7085 0.7962 0.4219; 0.2008 0.2909 0.4214; 0.7093 0.2892 0.3988; 0.2078 0.7865 0.3986; 0.7503 0.7502 0.3345; 0.2453 0.2473 0.3343; 0.7907 0.2059 0.3025; 0.2944 0.7019 0.3012; 0.8228 0.6741 0.2415; 0.3172 0.1778 0.2412", "Zr": "0.5831 0.4221 0.7287; 0.4613 0.0439 0.6343; 0.4590 0.5433 0.5447; 0.4580 0.0446 0.4555; 0.4564 0.5412 0.3657; 0.5786 0.9195 0.2712", "Hf": "0.0820 0.9204 0.7275; 0.9589 0.5444 0.6335; 0.9606 0.0416 0.5452; 0.9597 0.5429 0.4547; 0.9539 0.0418 0.3665; 0.0774 0.4175 0.2725"}}, "notes_on_the_results": {"doubts": ["Any faces with which it leaves its phase are passed over, so its faces needn't be those that it has at other thicknesses.", "No barrier towards the lower film was calculated, so this one may only rest on a shoulder on the way there."]}, "run_times": ["a crystal's r²SCAN+rVV10 relaxation in VASP, with steps from PET-MAD, 7 runs (12 to 24 atoms): 246 to 776 s each on 16 vCPUs (AMD EPYC, Intel Xeon).", "a search of the faces with the learned potential PET-MAD, 2 runs (36 atoms): 248 to 370 s each on 16 vCPUs (AMD EPYC).", "a film's r²SCAN+rVV10 relaxation in VASP, with steps from PET-MAD, 6 runs (36 atoms): 462 to 2,183 s each on 16 vCPUs (AMD EPYC, Intel Xeon).", "relaxations with the learned potential PET-MAD, 2 runs (36 atoms): 52 to 58 s each on 8 vCPUs (AMD EPYC, Intel Xeon).", "a film's single points in VASP, in r²SCAN+rVV10, r²SCAN, PBEsol and the LDA, with Bader's charges by critic2 (36 atoms): 476 s on 16 vCPUs (AMD EPYC).", "a film's one-shot HSE06 single point in VASP, after one in r²SCAN+rVV10 (36 atoms): 365 s on 16 vCPUs (Intel Xeon).", "a film's HSE06 single point in VASP, after one in r²SCAN+rVV10 (36 atoms): 1,811 s on 32 vCPUs (Intel Xeon).", "a crystal's single points in VASP, in r²SCAN+rVV10, r²SCAN, PBEsol and the LDA, with Bader's charges by critic2, 2 runs (12 atoms): 248 to 295 s each on 8 vCPUs (AMD EPYC).", "a crystal's one-shot HSE06 single point in VASP, after one in r²SCAN+rVV10, 4 runs (12 atoms): 81 to 221 s each on 8 vCPUs (AMD EPYC, Intel Xeon).", "a crystal's HSE06 single point in VASP, after one in r²SCAN+rVV10, 2 runs (12 atoms): 675 to 967 s each on 16 vCPUs (AMD EPYC, Intel Xeon).", "a crystal's single points in VASP, in r²SCAN+rVV10, r²SCAN, PBEsol and the LDA, with Bader's charges by critic2, 2 runs (12 atoms): 173 to 322 s each on 16 vCPUs (AMD EPYC).", "a crystal's HSE06 single point in VASP, after one in r²SCAN+rVV10, 2 runs (12 atoms): 929 to 1,225 s each on 32 vCPUs (AMD EPYC)."]}